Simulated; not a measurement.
{"material": "amorphous Hf₇₄Ti₁₅Sc₁₁ oxide", "nominal_atomic_percent": {"Hf": 25.13, "O": 66.04, "Sc": 3.74, "Ti": 5.09}, "how_its_cells_were_made": "The learned potential PET-MAD-S 1.6 cooled 6 melts of about 100 atoms (starting temperature 4100 to 4500 K) at 91 to 280 K/ps, with its pressure corrected to DFT's, to 45% of their starting temperature, and then to 300 K in a few ps. VASP, in r²SCAN+rVV10 without spin, then relaxed each glass's atoms and volume at 0 K. Springs kept the hot anions from pairing. So fast a quench leaves more disorder than a real glass has, and the composition may really crystallise or unmix.", "cell": "Number 2 of 6. One cell's values scatter about the glass's.", "atoms_in_the_cell": {"Hf": 25, "O": 66, "Sc": 4, "Ti": 5}, "structure": {"method": "A learned potential's quench, last relaxed in r²SCAN+rVV10 by our DFT code.", "cubic_cell_side_angstrom": 10.604, "positions_angstrom": {"Hf": [[0.66, 0.28, 5.89], [3.15, 0.26, 9.46], [5.4, 8.11, 9.36], [2.32, 7.68, 7.58], [4.89, 5.7, 0.95], [6.38, 3.7, 3.29], [1.18, 4.62, 7.03], [1.45, 5.18, 3.94], [2.75, 0.01, 2.53], [2.32, 7.61, 0.78], [0.06, 7.62, 2.88], [8.92, 10.18, 3.17], [10.15, 7.23, 9.44], [8.69, 4.46, 6.13], [3.69, 3.5, 9.31], [10.54, 2.49, 8.87], [7.14, 6.88, 3.86], [8.43, 9.89, 8.64], [10.01, 8.04, 6.13], [3.53, 2.0, 5.11], [3.7, 7.82, 3.88], [5.8, 10.59, 3.69], [4.41, 5.07, 6.07], [6.39, 2.38, 8.27], [0.15, 0.11, 0.42]], "O": [[1.55, 7.52, 9.46], [7.21, 0.66, 7.79], [8.66, 7.89, 8.02], [10.01, 9.2, 9.78], [10.01, 4.16, 7.86], [8.81, 5.81, 10.13], [6.21, 5.77, 2.55], [9.27, 1.03, 9.72], [3.81, 9.97, 4.28], [5.28, 0.91, 5.56], [4.45, 1.57, 8.62], [0.59, 6.91, 4.78], [4.07, 7.3, 1.92], [0.01, 4.33, 5.32], [2.2, 9.72, 0.52], [1.41, 1.28, 1.67], [7.76, 3.42, 9.32], [0.09, 7.0, 0.8], [2.07, 8.72, 2.89], [1.62, 1.06, 4.24], [3.87, 7.02, 10.12], [4.71, 10.49, 1.93], [5.7, 8.33, 3.83], [3.72, 1.85, 3.12], [0.37, 6.61, 7.43], [10.54, 1.71, 7.04], [7.21, 10.09, 2.06], [7.75, 5.45, 7.6], [6.1, 8.75, 7.42], [1.25, 0.94, 9.45], [3.56, 8.02, 5.97], [2.53, 3.73, 5.68], [3.42, 2.02, 0.17], [4.68, 9.78, 10.26], [1.81, 3.43, 8.55], [8.37, 6.93, 5.62], [4.76, 3.87, 2.02], [7.99, 3.99, 1.63], [1.07, 9.07, 6.84], [3.05, 4.55, 0.39], [3.33, 5.88, 4.47], [7.06, 9.26, 10.01], [10.37, 9.43, 1.91], [10.1, 5.41, 2.78], [6.42, 6.67, 10.55], [7.71, 4.75, 4.4], [10.35, 9.27, 4.5], [6.53, 1.44, 10.48], [3.5, 9.21, 8.26], [5.73, 6.38, 8.21], [2.91, 5.71, 7.4], [10.18, 3.45, 0.26], [7.61, 2.85, 6.53], [9.62, 1.16, 4.49], [8.63, 7.91, 3.05], [7.52, 10.08, 4.69], [4.91, 3.72, 7.54], [1.65, 3.57, 2.77], [2.7, 0.67, 6.52], [9.31, 10.03, 6.75], [5.01, 3.6, 4.82], [5.5, 4.32, 9.98], [5.89, 6.38, 5.59], [6.78, 1.79, 3.31], [1.8, 6.38, 2.41], [9.44, 1.18, 1.81]], "Sc": [[0.25, 2.11, 3.09], [8.1, 0.93, 5.91], [8.24, 2.34, 0.51], [4.29, 9.88, 6.43]], "Ti": [[6.93, 7.13, 6.97], [9.51, 4.95, 1.12], [7.07, 5.29, 9.37], [6.12, 10.46, 0.61], [3.12, 3.07, 1.66]]}}, "density": {"method": "The volume that VASP's r²SCAN+rVV10 gave after the learned potential's quench.", "known_error": "It was 4% from the measured density (root mean square) in 45 oxide glasses and dense films.", "g_per_cm3": 8.27}, "thermal_conductivity": {"method": "Calculated by the harmonic theory of Allen and Feldman, in r²SCAN+rVV10 without spin, by our plane-wave PAW DFT code. That relaxed the cell's atoms again at its volume, to 0.003 eV/Å, and found its force constants by perturbation theory, at 500 eV and Γ. They were interpolated to 4×4×4 wavevectors, with the long-ranged forces of the Born charges. A mode's diffusivity sums its couplings to the others by the heat flux, and we gave that sum's delta function a Gaussian's standard deviation of 1.2 meV, which is four spacings of the lower half of the modes. The modes have Bose–Einstein statistics, and the structure is frozen at every temperature. Anharmonicity, the long free paths of sound waves, any electrons' heat and a film's interfaces are left out.", "known_error": "It usually reads low, and it failed its check on films. For about 55 bulk oxide glasses at room temperature, it gave a median 0.8 of the measured value, and 0.65 to 1.1 for eight in ten. About a quarter of those were measured as diffusivities, which we multiplied by our own heat capacities. For 19 oxide and nitride films the median was 0.8 too, but that range was 0.5 to 1.6, and it predicted the changes between one laboratory's films no better than assuming none. In–Zn and In–Ga–Zn oxides read 0.45 to 0.75, and no oxide of Hf or Zr could be checked. Other temperatures are nearly unchecked, and the cold values can be much lower still, as Si₃N₄'s was at 100 K.", "at_300_k_w_per_m_k": 0.866, "along_x_y_and_z_at_300_k_w_per_m_k": [0.836, 0.858, 0.904], "by_temperature_w_per_m_k": {"100 K": 0.405, "150 K": 0.573, "200 K": 0.703, "250 K": 0.798, "300 K": 0.866, "400 K": 0.951, "500 K": 0.999, "600 K": 1.03}}, "dielectric_response": {"method": "Perturbation theory in r²SCAN+rVV10 by our DFT code, on a shifted 2×2×2 mesh, with the ions' part from the harmonic modes at Γ. One soft mode can dominate that part in a cell.", "known_error": "These weren't themselves checked against measurements. In 356 oxide cells both constants were a median 2% above those of a method in VASP, whose static constant erred by about 25% against measured oxides. That one was 1.6 to 1.8 times too high for five of nine films with much La or Zr, and only 0.4 to 0.6 of the four highest measured constants, those of Nb₂O₅, SrTa₂O₆, LaLuO₃ and a bismuth borate.", "electronic_dielectric_constant": 4.61, "static_dielectric_constant": 23.5, "mean_born_charges_e": {"Hf": 5.1, "O": -2.52, "Sc": 3.81, "Ti": 4.66}}, "notes_on_the_results": {"remarks": ["1 of the 6 melts showed Bragg peaks at first, and ended amorphous only when cooled again, faster."]}, "run_times": ["r²SCAN+rVV10 relaxation, perturbation theory with a field and Allen–Feldman sums in our DFT code (100 atoms): 766 s on 16 vCPUs (AMD EPYC)."]}